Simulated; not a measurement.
{"formula": "YTaSi", "space_group": "P4/nmm", "property": "magnetic moments under pressure", "method": {"name": "r²SCAN, from cells of slightly less and more volume with the shape and atoms relaxed, at 0 K", "program": "dft", "known_error": "In our tests of r²SCAN on three strongly magnetic metals, the net moment's fall with pressure was within 12% of the measured one in two of them, but three times too small in YFe₂, and in 29 crystals whose d ln m/d ln V was 1 or more, another meta-GGA found no magnetic order in half, and typically differed by a factor of two in the rest."}, "notes": ["The values leave out spin–orbit coupling.", "The remaining notes are on the crystal's structure and ground state.", "r²SCAN can give a metal moments that are too large, or that the real one lacks, and can choose the wrong order."], "values": {"log_moment_slope_with_log_volume": 0.46, "hydrostatic_bulk_modulus_GPa": 112}, "structure": {"origin_choice": 2, "cell": {"a": 3.988, "c": 7.819}, "sites": [["Y", "2c", 0.25, 0.25, 0.3525], ["Ta", "2a", 0.75, 0.25, 0], ["Si", "2c", 0.25, 0.25, 0.7653]], "relaxed_in": "r²SCAN", "starting_structure": "a calculated one from the Open Quantum Materials Database"}, "ground_state": {"method": "r²SCAN", "program": "dft", "energy_above_hull_meV_per_atom": 0, "magnetic_order": "ferromagnetic"}, "notes_on_the_results": {"notes": ["With 2% less and more volume (steps of 0.02 in ln V), and the shape and atoms relaxed, in the same magnetic order, the pressure changes by +2.34 and −2.13 GPa, which is a bulk modulus of 112 GPa. Each 1% of volume changes a by 0.29% and c by 0.42%.", "The integral of the spin density's size, which is 0.24 μB per atom, changes by −1.13% when squeezed and by +0.72% when stretched, so d ln m/d ln V is 0.46. The net moment changes by −0.007 and +0.004 μB per formula unit."]}, "run_times": {"this_property": ["r²SCAN relaxation in a fixed cell, 5 runs (6 atoms, 810 k-points, spin-polarised): from 10 s (1 step) to 17 s (4 steps) on 16 vCPUs (AMD EPYC), summing to 66 s."]}}